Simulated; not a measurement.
{"formula": "Ca3Ag4Sn4", "space_group": "Immm", "property": "relaxed structure and formation energy", "method": {"name": "r²SCAN", "program": "dft", "known_error": "On alloys and other crystals with few anions or none in our tests, it missed measured formation enthalpies by 0.05 eV per atom and volumes by 1.5% on average. Its competing phases and elements may have used any of our builds. Put on one zero, their energies agreed within 0.13 meV per atom in nine of ten, but about one magnetic run in fifty ended in another state."}, "notes": ["A learned potential took the relaxation's first steps, and DFT finished it. No distortion of lower symmetry was looked for, except any that an order of spins or orbitals brings, so the crystal may be unstable against one.", "The values with spin–orbit coupling rest on a further run, with no atom moved. All the others leave it out.", "The hull is built from a list of measured and predicted phases of these elements, in the same method. Most of those were relaxed by a learned potential and then loosely by DFT, which in a few left the potential's cell as it was.", "In our tests the cohesive energies of 22 transition metals missed by 0.4 eV per atom on average, and a compound carries its elements' errors in proportion.", "The states at the Fermi level are averaged over about 0.1 eV.", "A label such as Ca1 counts that element's sites, in the structure's order.", "The formation energy is relative to fcc Ca, fcc Ag and grey Sn.", "Our list of phases has no other structure of this formula, so none was compared.", "r²SCAN puts grey tin, the reference for Sn, about 0.1 eV per atom too far below white tin, the metal (against the real difference in Mehl et al., arXiv:2010.07168). So a metal's formation energy can be about 0.1 eV too high for each Sn atom, as our fit to measured intermetallics also finds, with a wide scatter. That changes its energy above the hull only where elemental Sn is a competing phase."], "structure": {"cell": {"a": 3.749, "b": 4.806, "c": 29.499}, "sites": [["Ca", "2a", 0, 0, 0], ["Ca", "4j", 0.5, 0, 0.3558], ["Ag", "4i", 0, 0, 0.2615], ["Ag", "4j", 0.5, 0, 0.094], ["Sn", "4i", 0, 0, 0.4506], ["Sn", "4j", 0.5, 0, 0.1872]], "relaxed_in": "r²SCAN", "before_relaxation": {"source": "a calculated one from the Alexandria database", "space_group": "Immm", "cell": {"a": 3.7, "b": 4.877, "c": 29.845}, "sites": [["Ca", "2a", 0, 0, 0], ["Ca", "4j", 0.5, 0, 0.3555], ["Ag", "4i", 0, 0, 0.2626], ["Ag", "4j", 0.5, 0, 0.0938], ["Sn", "4i", 0, 0, 0.4502], ["Sn", "4j", 0.5, 0, 0.187]]}}, "values": {"formation_energy_eV_per_atom": -0.426, "energy_above_hull_meV_per_atom": 37, "cohesive_energy_eV_per_atom": 3.22, "band_gap_eV": 0.0, "states_at_fermi_level_per_eV_per_atom": 0.25, "unenhanced_sommerfeld_coefficient_mJ_per_K2_per_mol_of_atoms": 0.59, "density_g_per_cm3": 6.41, "volume_Å3_per_atom": 24.16, "magnetic_order": "none", "formation_energy_with_spin_orbit_eV_per_atom": -0.427, "band_gap_with_spin_orbit_eV": 0.0, "states_at_fermi_level_with_spin_orbit_per_eV_per_atom": 0.25, "dimensions_of_bonding": 3, "is_polar": false, "nearest_neighbours_Å": {"Ag–Sn": 2.74, "Ca–Sn": 3.3, "Ca–Ag": 3.35}, "neighbours": {"Ca1": "4 Ag at 3.35 Å, 8 Sn at 3.38 Å and 2 Ca at 3.75 Å", "Ca2": "6 Sn (4 at 3.30 and 2 at 3.37 Å), 6 Ag (2 at 3.35 and 4 at 3.39 Å) and 2 Ca at 3.75 Å", "Ag1": "4 Sn (2 at 2.84 and 2 at 2.89 Å), 4 Ag at 3.12 Å and 2 Ca at 3.35 Å", "Ag2": "3 Sn (2 at 2.74 and 1 at 2.75 Å) and 6 Ca (2 at 3.35 and 4 at 3.39 Å)", "Sn1": "2 Ag at 2.74 Å, 1 Sn at 2.92 Å and 6 Ca (2 at 3.37 and 4 at 3.38 Å)", "Sn2": "5 Ag (1 at 2.75, 2 at 2.84 and 2 at 2.89 Å) and 4 Ca at 3.30 Å"}, "lowest_mixture_of_other_formulas": [{"formula": "CaAgSn", "space_group": "Imm2", "share_of_atoms": 0.818, "formation_energy_eV_per_atom": -0.566, "structure_is_by_analogy": true}, {"formula": "Ag", "share_of_atoms": 0.091}, {"formula": "Sn", "share_of_atoms": 0.091}], "energy_above_that_mixture_meV_per_atom": 37}, "notes_on_the_results": {"notes": ["The relaxed crystal is itself among the listed phases, one from Alexandria.", "No lower state came from starting with parallel spins."]}, "run_times": {"relaxation_and_ground_state": ["The learned potential PET-MAD, first guess at the structure, which DFT may not use (11 atoms): 13 s on 4 vCPUs (AMD EPYC).", "r²SCAN single point, 4 runs (11 atoms): from 13 s (120 k-points, light settings) to 24 s (120 k-points, spin-polarised, light settings) on 4 vCPUs (AMD EPYC), summing to 76 s.", "r²SCAN single point (11 atoms, 392 k-points): 13 s on 16 vCPUs (AMD EPYC).", "r²SCAN relaxation, 2 runs (11 atoms, 5 steps): 11 s (144 k-points) and 30 s (392 k-points) on 16 vCPUs (AMD EPYC).", "r²SCAN single point with band energies (11 atoms, 192 k-points, bands at 170 k-points): 23 s on 16 vCPUs (AMD EPYC).", "r²SCAN single point with density of states (11 atoms, 81 k-points, 648-point k-mesh for the density of states): 16 s on 16 vCPUs (AMD EPYC).", "r²SCAN+SOC single point with density of states (11 atoms, 81 k-points, 648-point k-mesh for the density of states): 49 s on 16 vCPUs (AMD EPYC).", "Together these used 44 vCPU-minutes."]}}